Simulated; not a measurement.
{"formula": "Rb2Zn3(SeO3)4", "space_group": "P2_1/c", "property": "relaxed structure and ground state", "method": {"name": "BLYP", "program": "dft", "in_general": "The crystal is relaxed with density functional theory in a plane-wave PAW code, using BLYP, a GGA functional, with spin. DFT starts from a learned potential's guess (PET-MAD or PET-OMat) where that lies near the starting structure, and from the starting structure too where the guess goes far. A few collinear magnetic orders are tried wherever a moment survives, and the relaxation keeps the starting symmetry unless such an order lowers it. All this is at 0 K, for perfectly ordered crystals, without zero-point energy, spin–orbit coupling, a Hubbard U or long-range dispersion forces."}, "structure": {"cell": {"a": 14.563, "b": 7.471, "c": 15.506, "beta": 94.94}, "sites": [["Rb", "4e", 0.0041, 0.1129, 0.3365], ["Rb", "4e", 0.495, 0.6629, 0.169], ["Zn", "4e", 0.1033, 0.1622, 0.0727], ["Zn", "4e", 0.2568, 0.1014, 0.7749], ["Zn", "4e", 0.3887, 0.1219, 0.0811], ["Se", "4e", 0.1171, 0.5977, 0.4049], ["Se", "4e", 0.2464, 0.5357, 0.723], ["Se", "4e", 0.2562, 0.0128, 0.5636], ["Se", "4e", 0.3821, 0.6565, 0.4086], ["O", "4e", 0.0161, 0.7146, 0.3751], ["O", "4e", 0.0769, 0.0996, 0.9471], ["O", "4e", 0.1448, 0.0845, 0.5767], ["O", "4e", 0.1444, 0.5347, 0.3025], ["O", "4e", 0.1763, 0.5382, 0.6266], ["O", "4e", 0.2083, 0.151, 0.2765], ["O", "4e", 0.3095, 0.1962, 0.5218], ["O", "4e", 0.3061, 0.5037, 0.1696], ["O", "4e", 0.3555, 0.0274, 0.1962], ["O", "4e", 0.3687, 0.0517, 0.8583], ["O", "4e", 0.4039, 0.607, 0.5174], ["O", "4e", 0.4881, 0.7317, 0.3791]], "relaxed_in": "BLYP", "starting_structure": "a measured one from the Crystallography Open Database", "before_relaxation": {"space_group": "P2_1/c", "cell": {"a": 14.063, "b": 7.103, "c": 14.608, "beta": 94.31}, "sites": [["Rb", "4e", 0.0001, 0.1315, 0.339], ["Rb", "4e", 0.4964, 0.6597, 0.1673], ["Zn", "4e", 0.1052, 0.1591, 0.0758], ["Zn", "4e", 0.2582, 0.101, 0.7702], ["Zn", "4e", 0.3867, 0.1257, 0.0782], ["Se", "4e", 0.1187, 0.6181, 0.4045], ["Se", "4e", 0.2446, 0.5437, 0.7274], ["Se", "4e", 0.2556, 0.0068, 0.552], ["Se", "4e", 0.383, 0.6713, 0.4061], ["O", "4e", 0.016, 0.7262, 0.3717], ["O", "4e", 0.0794, 0.0836, 0.9475], ["O", "4e", 0.145, 0.0764, 0.5702], ["O", "4e", 0.1504, 0.5539, 0.3008], ["O", "4e", 0.1774, 0.5582, 0.6274], ["O", "4e", 0.2006, 0.15, 0.2735], ["O", "4e", 0.3058, 0.1983, 0.5095], ["O", "4e", 0.308, 0.5044, 0.1594], ["O", "4e", 0.3518, 0.0324, 0.1998], ["O", "4e", 0.3717, 0.0399, 0.8534], ["O", "4e", 0.4045, 0.6162, 0.5178], ["O", "4e", 0.4908, 0.7456, 0.3788]]}}, "values": {"volume_Å3_per_atom": 20.01, "density_g_per_cm3": 3.46, "formation_energy_eV_per_atom": -1.242, "band_gap_eV": 4.04, "least_direct_gap_eV": 4.08, "magnetic_order": "none"}, "measured": ["The calculation began from the structure of COD 1560652 (Lü et al., Journal of Solid State Chemistry, 2016, doi:10.1016/j.jssc.2016.09.031)."], "notes_on_the_results": {"notes": ["Relaxed Rb₂Zn₃(SeO₃)₄: space group P2_1/c, 84 atoms in the primitive cell, 20.01 Å³ per atom, 3.46 g/cm³", "Neighbours: Rb1 has 6 O at 2.89 to 3.36 Å [2 more O at 3.78 to 3.82 Å]. Rb2 has 7 O at 2.97 to 3.44 Å [1 more O at 3.94 Å]. Zn1, Zn2 and Zn3 have 4 O at 1.96 to 2.03 Å [ZnO₄ tetrahedron, angles 94 to 124°]. Se1, Se2, Se3 and Se4 have 3 O at 1.73 to 1.74 Å [SeO₃ trigonal pyramid]. O1 and O12 have 1 Se at 1.74 Å, 1 Zn at 2.02 Å (Se–O–Zn 122 to 125°) and 2 Rb at 3.04 to 3.36 Å. O2, O3, O4, O6, O8, O10 and O11 have 1 Se at 1.73 to 1.74 Å, 1 Zn at 1.98 to 2.03 Å (Se–O–Zn 120 to 130°) and 1 Rb at 2.89 to 3.21 Å. O5 and O7 have 1 Se at 1.73 to 1.74 Å and 1 Zn at 1.96 to 1.98 Å (Se–O–Zn 128 to 130°). O9 has 1 Se at 1.74 Å, 1 Zn at 2.02 Å (Se–O–Zn 127°) and 2 Rb at 3.06 and 3.44 Å. The shortest Rb–Zn distance is 3.96 Å.", "DFT ends in this structure both from the starting structure and from a learned potential's guess.", "Formation energy: −1.242 eV per atom, from bcc Rb (space group Im-3m), hcp Zn (space group P6_3/mmc), trigonal Se (space group P3_121) and O₂ molecules.", "Magnetism: no moments survive from a start with parallel spins.", "Band gap (BLYP): 4.04 eV, indirect, from Γ to a point near k = (0.5, 0.33, 0). The least direct gap is 4.08 eV, at a point near k = (0.11, 0.33, 0.06). Here k is in the reciprocal axes of the conventional cell."]}, "run_times": {"this_calculation": ["The learned potential PET-MAD, first guess at the structure, which DFT may not use (84 atoms): 20 s on 4 vCPUs (Intel Xeon).", "BLYP single point, 3 runs (84 atoms): from 41 s (24 k-points) to 57 s (8 k-points, spin-polarised) on 16 vCPUs, summing to 2.4 min.", "BLYP relaxation, 2 runs (84 atoms, 8 steps): 23 s (4 k-points) and 57 s (8 k-points) on 16 vCPUs (AMD EPYC).", "BLYP single point with band energies, 3 runs (84 atoms, 9 k-points): from 35 s (bands at 11 k-points) to 2.4 min (bands at 36 k-points) on 16 vCPUs, summing to 4.8 min.", "Together these used 2.3 vCPU-hours."]}}